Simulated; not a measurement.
{"formula": "EuAg2Al3", "space_group": "P6/mmm", "property": "optical response and colour of a metal", "method": {"name": "r²SCAN", "program": "dft", "known_error": "In our tests on 21 metals, its reflectance near 633 nm missed the measured one by 4 percentage points in the median, but by 19 to 28 in copper, TiN and AuAl₂, and in an earlier test by 38 in VN."}, "notes": ["The spectrum is that of independent particles, without local fields or spin–orbit coupling. The free electrons' damping isn't calculated, but taken as 0.1 eV. The transitions between bands are smeared by 0.1 eV, and their lifetimes, which would smooth peaks and dips, are left out.", "A reflectance is a flat surface's at normal incidence, and the colour is that of its mirror reflection in daylight. They and ε are means over polarisations. The film is free-standing and has that mean ε, and the sunlight is AM1.5G. The sphere is far smaller than the wavelength, and a value for a range is a mean over photon energy. The dip is the lowest clear local minimum from 390 to 750 nm, and its place is only rough.", "r²SCAN puts the filled d bands of Ag too high, so any transitions from them begin too low, in a true metal by some tenths of an eV. These are the figures of the magnetic order that is given, and can change much with that order. The plasma energy and colour can be far off if the moments are false. r²SCAN misplaces the f levels of Eu, so the transitions from or to them are unreliable.", "The lowest plasmon is taken as the first energy at which ε₁ rises through zero with an ε₂ under 2, or under 5 if that zero is sharp. The strongest peak of energy loss can lie far higher. Over 8 eV ε₁ often grazes zero, so the plasmon can be many eV wide, and another zero could have counted. Its energy hasn't been tested against measurement.", "The remaining notes are on the crystal's structure and ground state.", "r²SCAN puts Eu's filled 4f levels too high, which narrows the gap of a compound of divalent Eu or closes it, and its volume can be 5% too small.", "r²SCAN can choose the wrong magnetic order in a metal."], "structure": {"cell": {"a": 5.565, "c": 4.38}, "sites": [["Eu", "1a", 0, 0, 0], ["Ag", "2c", "1/3", "2/3", 0], ["Al", "3g", 0.5, 0, 0.5]], "relaxed_in": "r²SCAN", "starting_structure": "a calculated one from the Materials Project"}, "values": {"unscreened_plasma_energy_of_free_electrons_eV": 4.05, "polarisation_of_plasmon_and_onset": "none, as they are those of the mean ε", "lowest_plasmon_eV": 12.31, "interband_onset_eV": null, "reflectance_percent": {"450 nm": 53, "550 nm": 64, "633 nm": 63, "650 nm": 63}, "permittivity_at_633_nm": {"ε1": -6.1, "ε2": 28}, "dip_in_reflectance": {"wavelength_nm": 450, "reflectance_percent": 53}, "interband_ε2": {"0.5 eV": 103, "0.75 eV": 34, "1 eV": 20, "1.25 eV": 20, "1.5 eV": 24, "2 eV": 27, "3 eV": 14, "5 eV": 5.4}, "plasmonic_quality_−ε1/ε2_at_633_nm": 0.21, "colour_CIELAB": {"L*": 83, "a*": -2, "b*": 8, "C*": 9}, "sunlight_absorbed_by_an_opaque_piece_percent": 39, "daylight_through_a_10_nm_film_percent": 20, "width_of_hyperbolic_range_eV": 0.0, "absorption_of_a_small_sphere_in_water_um2_per_um3": {"400 to 700 nm": 15, "700 to 1350 nm": 5.4}, "mean_interband_ε2_from_800_to_2500_nm": 32}, "ground_state": {"method": "r²SCAN", "program": "dft", "energy_above_hull_meV_per_atom": 0, "magnetic_order": "antiferromagnetic"}, "notes_on_the_results": {"notes": ["The free electrons' plasma energy is 4.05 eV (4.0 across c and 4.1 along c). The mean ε₁ first rises through zero at 1.19 eV, but with an ε₂ of 20 that is too damped to count as a plasmon. The lowest zero that is sharp, or has little loss, is the plasmon at 12.31 eV.", "Up to 8 eV, the mean ε₂ of the transitions between bands has a local peak of 32 at 1.8 eV. It is already over 1 at 0.3 eV, the lowest energy that is looked at, so no onset is given. A clear window, in which it stays under 1 just above the plasmon, is looked for only where the plasmon lies under 5 eV.", "At 633 nm, depending on the polarisation, it reflects 64% across c and 61% along c, a contrast of 3 points.", "The absorption of a small sphere of it in water has no strong, clear peak between 0.5 and 5 eV, but rises to 102 μm² per μm³ by 5 eV. The sphere's plasmon needs ε₁ near −3.5 and a small ε₂.", "From 2.71 eV to 2.90 eV, ε₁ is negative for one polarisation and positive for another, and that is the widest of several such stretches. But to count as hyperbolic it has to be larger in size than ε₂ in both, and no such range is 0.05 eV wide. Within that stretch it comes nearest at 2.80 eV, where ε is −5.1 + 13i across c and 1.3 + 15i along c."]}, "run_times": {"this_property": ["r²SCAN single point with independent-particle optics (12 atoms, 486 k-points, 158 bands, k·p interpolation between the k-points, spin-polarised): 2.7 min on 16 vCPUs (Intel Xeon)."]}}